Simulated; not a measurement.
{"formula": "ZrV2Te6", "space_group": "C2/m", "property": "plasma frequency and Fermi velocity", "method": {"name": "r²SCAN+rVV10", "program": "The DFT code and BoltzTraP2 26.3.1", "known_error": "In our tests on 28 metals, its plasma frequencies missed the measured ones by 13% in the median and were mostly too high, most of all in the magnets Fe and FeSn, at 1.7 and 2.6 times the measured."}, "notes": ["BoltzTraP2 interpolated the bands from 706 irreducible k-points. The sums over the Fermi surface are at 300 K, without spin–orbit coupling. The plasma frequency is Drude's, unscreened. All electrons are taken to have one mean free path λ, which isn't calculated. Correlations that make electrons heavier are left out.", "These are the figures of the magnetic order that is given, and can change much with that order.", "The remaining notes are on the crystal's structure and ground state.", "r²SCAN+rVV10 can give a metal moments that are too large, or that the real one lacks, and can choose the wrong order."], "caution": "The crystal's structure or ground state is in some doubt; see the notes after the results.", "values": {"plasma_frequency_eV": 2.4, "rms_fermi_velocity_1e5_m_per_s": 3.4, "resistivity_times_mean_free_path_1e-16_ohm_m2": 36.2, "lowest_plasma_frequency_eV": 1.78, "highest_plasma_frequency_eV": 2.89, "resistivity_times_mean_free_path_along_best_axis_1e-16_ohm_m2": 27.1, "resistivity_times_mean_free_path_along_worst_axis_1e-16_ohm_m2": 58.5, "spin_polarisation_of_current_percent": -46}, "structure": {"cell": {"a": 14.754, "b": 3.743, "c": 9.378, "beta": 106.87}, "sites": [["Zr", "2a", 0, 0, 0], ["V", "4i", 0.3447, 0, 0.6809], ["Te", "4i", 0.0211, 0, 0.3162], ["Te", "4i", 0.2979, 0, 0.3732], ["Te", "4i", 0.3502, 0, 0.9752]], "relaxed_in": "r²SCAN+rVV10", "starting_structure": "a calculated one from the Alexandria database"}, "ground_state": {"method": "r²SCAN+rVV10", "program": "dft", "energy_above_hull_meV_per_atom": 90, "magnetic_order": "ferromagnetic", "kind_of_order_is_decided_in_this_method": false}, "notes_on_the_results": {"notes": ["The plasma frequency is 2.89 eV along b, 2.40 at 19° from [101] and 1.78 at 7° from [10−1], with a root mean square of 2.40.", "The resistivity times λ is 27.1 × 10⁻¹⁶ Ω m² along b, 34.5 at 21° from [101] and 58.5 at 5° from [10−1], with a harmonic mean of 36.2.", "The mean plasma frequency is 1.24 eV for the majority spin and 2.05 eV for the minority spin, which add in squares. In these sums the two spins have 0.40 and 0.13 states per eV and atom, with root-mean-square velocities of 2.03 and 5.89 × 10⁵ m/s. With one relaxation time, the current's spin polarisation is 46%, in favour of the minority spin.", "The remaining notes are on the crystal's structure and ground state.", "The magnetic order is undecided, since the lowest states are too close to rank with confidence."]}, "run_times": {"this_property": ["r²SCAN+rVV10 single point with band energies, 5 runs (9 atoms, 432 k-points, spin-polarised): from 32 s (bands at 104 k-points) to 63 s (bands at 706 k-points) on 16 vCPUs (AMD EPYC), summing to 3.9 min.", "BoltzTraP2, band interpolation and Boltzmann transport, 3 runs (9 atoms): from 4 s (12 bands, 104 irreducible k-points) to 9 s (14 bands, 706 irreducible k-points) on 4 vCPUs (AMD EPYC), summing to 17 s.", "Together these used 63 vCPU-minutes."]}}